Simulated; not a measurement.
{"formula": "CaCrOTe2", "space_group": "C2/m", "property": "lattice thermal conductivity", "of": {"temperature_K": 300}, "method": {"name": "harmonic phonons by finite displacements in r²SCAN", "program": "Our DFT code for the forces and phonopy 4.13 for the interpolation, with our own scripts for the force constants and sums", "known_error": "In our tests of r²SCAN, 11 of 136 crystals with a measured structure had an imaginary mode, and in 7 crystals whose lowest mode was at 20i to 73i cm⁻¹, VASP's lay within 9 cm⁻¹ of it."}, "notes": ["The electrons are smeared by 0.15 eV, which weakens any anomaly that comes from the Fermi surface.", "The k-points can move a metal's low modes far: in our tests a denser mesh raised one by half in one metal, and made a large imaginary one real in another.", "Wavevectors q are in the reciprocal axes of the conventional cell.", "The values leave out spin–orbit coupling.", "The remaining notes are on the crystal's structure and ground state.", "r²SCAN can give a metal moments that are too large, or that the real one lacks, and can choose the wrong order."], "structure": {"cell": {"a": 12.191, "b": 3.821, "c": 9.328, "beta": 92.49}, "sites": [["Ca", "4i", 0.2154, 0, 0.3578], ["Cr", "2a", 0, 0, 0], ["Cr", "2d", 0, 0.5, 0.5], ["O", "4i", 0.3457, 0, 0.5421], ["Te", "4i", 0.0564, 0, 0.7147], ["Te", "4i", 0.3499, 0, 0.9348]], "relaxed_in": "r²SCAN", "starting_structure": "a calculated one, made by putting other elements into a structure from the Materials Project or the Crystallography Open Database and relaxing it with the learned potential PET-OMat"}, "values": {"conductivity_W_per_m_K": null}, "ground_state": {"method": "r²SCAN", "program": "our DFT code", "energy_above_hull_meV_per_atom": 204, "magnetic_order": "antiferromagnetic"}, "notes_on_the_results": {"notes": ["No conductivity was calculated, since the Boltzmann equation needs every phonon to be real.", "There are imaginary modes at 2 of the 6 wavevectors that were calculated. The lowest calculated mode is 20i cm⁻¹ at the zone-boundary point q = (1, 0, 0). It has 89% of its kinetic energy on Te and 11% on Cr, and moves the atoms mostly along b. Te moves furthest. So in r²SCAN the crystal would distort at 0 K, but that functional can invent such a mode in a magnetic metal. In our test it gave a stable ferromagnet (hcp Co) a mode of about 250i cm⁻¹ in two codes, where PBEsol has a real one at 266 cm⁻¹."]}, "run_times": {"this_property": ["Our DFT code, r²SCAN single point, 113 runs (spin-polarised): from 33 s (20 atoms, 160 k-points) to 5.9 min (40 atoms, 192 k-points) on 16 vCPUs, summing to 3.6 h.", "phonopy, phonon spectrum and thermal properties from given force constants (10 atoms): 2 s on 4 vCPUs (AMD EPYC).", "phonopy, phonon density of states from given force constants (10 atoms): 2 s on 4 vCPUs (AMD EPYC).", "Together these used 58 vCPU-hours."]}}